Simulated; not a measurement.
{"formula": "C6H8BKN4", "space_group": "Cmc2_1", "property": "Seebeck coefficient against doping and temperature", "of": {"carriers": "electrons"}, "method": {"name": "Boltzmann equation at a constant relaxation time, on HSE06's bands with spin–orbit coupling, as our own script fitted them to its levels and r²SCAN's", "program": "The DFT code and BoltzTraP2 26.3.1", "known_error": "In our only tests with gaps over 1 eV in r²SCAN, on three oxides and TiCoSb, whose gaps reach 2.2 eV, it fell short of all 14 measured coefficients, typically by a third. Our checks add no k-points between the lines that a note describes, so a value can occasionally be off by several times what they show, above all where many bands cross near an edge, as in a supercell."}, "notes": ["Each mass is that of one parabolic band with as many electrons and the same conductivity or Seebeck coefficient.", "The values without an axis are for grains of all orientations side by side.", "While one sign of carrier conducts, the coefficient depends on how the relaxation time changes with energy, and not on its length. The second set of values has scattering in proportion to the density of states, which in doped crystals missed measurements by more, nearly always falling short, and sometimes had the wrong sign.", "The highest power factor is sought among the dopings of 10¹⁷ to 10²¹ per cm³ that give the coefficient the carriers' own sign, and leave the Fermi level within 0.5 eV of the gap.", "Doping only moves the Fermi level in the static crystal's bands, which is crude at 10²¹ per cm³. Phonon drag and polarons are left out, and whether the crystal can be so doped or so heated isn't calculated.", "The remaining notes are on the crystal's structure and ground state.", "The gap in r²SCAN+rVV10 is typically 20 to 30% too narrow, by our tests."], "structure": {"cell": {"a": 16.844, "b": 5.745, "c": 8.62}, "sites": [["K", "4a", 0, 0.0418, -0.0046], ["B", "4a", 0, 0.4872, 0.2285], ["C", "8b", 0.1271, 0.434, 0.8969], ["C", "8b", 0.161, 0.1023, 0.7881], ["C", "8b", 0.1828, 0.2571, 0.9065], ["N", "8b", 0.0759, 0.3821, 0.7812], ["N", "8b", 0.0966, 0.1778, 0.7126], ["H", "4a", 0, 0.2953, 0.2868], ["H", "4a", 0, 0.4811, 0.0885], ["H", "8b", 0.12, 0.4101, 0.4655], ["H", "8b", 0.189, 0.059, 0.2539], ["H", "8b", 0.2322, 0.2453, 0.9856]], "relaxed_in": "r²SCAN+rVV10", "starting_structure": "a measured one from the Crystallography Open Database"}, "values": {"net_doping_per_cm3": [1e+18, 1e+19, 1e+20, 1e+21], "seebeck_coefficient_microvolt_per_K": {"300 K": [-582, -385, -195, -53], "600 K": [-667, -469, -273, -98], "900 K": [-712, -514, -317, -130]}, "seebeck_coefficient_with_scattering_by_density_of_states_microvolt_per_K": {"300 K": [-536, -339, -153, -18], "600 K": [-616, -418, -223, -49], "900 K": [-661, -462, -266, -80]}, "seebeck_coefficient_by_axis_microvolt_per_K": {"a": {"300 K": [-584, -387, -197, -46], "600 K": [-665, -467, -271, -95], "900 K": [-712, -513, -316, -131]}, "b": {"300 K": [-579, -382, -193, -56], "600 K": [-666, -468, -272, -99], "900 K": [-711, -512, -315, -127]}, "c": {"300 K": [-587, -390, -201, -57], "600 K": [-672, -474, -279, -99], "900 K": [-717, -518, -321, -133]}}, "conductivity_over_relaxation_time_1e18_per_ohm_m_s": {"300 K": [0.015, 0.15, 1.5, 12], "600 K": [0.013, 0.13, 1.3, 11], "900 K": [0.011, 0.11, 1.1, 9.1]}, "conductivity_over_relaxation_time_by_axis_1e18_per_ohm_m_s": {"a": {"300 K": [0.014, 0.14, 1.4, 12], "600 K": [0.013, 0.13, 1.2, 9.9], "900 K": [0.01, 0.1, 1.0, 8.5]}, "b": {"300 K": [0.023, 0.23, 2.2, 18], "600 K": [0.02, 0.2, 2.0, 16], "900 K": [0.017, 0.17, 1.6, 14]}, "c": {"300 K": [0.0078, 0.078, 0.78, 7.1], "600 K": [0.0073, 0.073, 0.72, 6.2], "900 K": [0.0062, 0.062, 0.61, 5.2]}}, "fermi_level_above_the_conduction_band_bottom_eV": {"300 K": [-0.11, -0.05, 0.02, 0.16], "600 K": [-0.28, -0.16, -0.03, 0.14], "900 K": [-0.47, -0.29, -0.11, 0.11]}, "conductivity_mass_in_electron_masses": {"300 K": [1.9, 1.9, 1.9, 2.3], "600 K": [2.1, 2.1, 2.2, 2.6], "900 K": [2.5, 2.5, 2.6, 3.1]}, "seebeck_mass_in_electron_masses": {"300 K": [2.0, 2.0, 2.0, 1.8], "600 K": [1.9, 1.9, 1.9, 1.7], "900 K": [1.8, 1.8, 1.8, 1.7]}, "highest_power_factor_over_relaxation_time_1e10_W_per_m_K2_s": {"300 K": 6.1, "600 K": 13, "900 K": 17}, "doping_at_that_power_factor_per_cm3": {"300 K": 2e+20, "600 K": 4e+20, "900 K": 5e+20}, "seebeck_coefficient_at_that_power_factor_microvolt_per_K": {"300 K": -142, "600 K": -166, "900 K": -177}, "gap_of_these_bands_eV": 5.77}, "ground_state": {"method": "r²SCAN+rVV10", "program": "dft", "energy_above_hull_meV_per_atom": 253, "magnetic_order": "none"}, "notes_on_the_results": {"notes": ["The bands are r²SCAN's, corrected by a fit to HSE06's own levels at 36 k-points. Near the edges the fit misses a point that is left out of it by about 6 meV, on average.", "The bands have a gap of 5.77 eV, against a gap of 4.92 eV in r²SCAN with spin–orbit coupling.", "Within 0.3 eV of their bottom, the conduction bands have minima at the zone-boundary point k = (1, 0, 0) (one valley). Here k is in the reciprocal axes of the conventional cell. Valleys with a barrier of under 15 meV between them count as one. Where two bands cross, the interpolation can make the crossing look like a valley.", "The sums count the calculated bands' states within 1.2 eV of the band edges, with BoltzTraP2's limit on the Fermi function's argument (fd._FD_XMAX) set to 60. For the second set, our script finds the mean squared velocity at each energy in bins of 0.005 meV, on up to eight randomly shifted k-meshes.", "BoltzTraP2 interpolated the bands from 217 k-points that symmetry leaves distinct, and misses further points near the edges by about 1 meV. The crystal's lattice planes lie up to 8.6 Å apart, so each k-point near a band edge was put on a line of 12 across the zone, at right angles to those planes. As a check, the sums were repeated with lines of half as many, and with a Fourier series that is smoother from one line to the next, each time with other random shifts. That changes the given tables of Seebeck coefficients and conductivities by 5% or less, with a coefficient's size taken as at least 86 μV/K and at most 500.", "The remaining notes are on the crystal's structure and ground state.", "Its volume ends 5% smaller than in the measured structure from which it began. The calculation leaves out thermal and zero-point expansion."]}, "run_times": {"this_property": ["r²SCAN single point (40 atoms, 24 k-points): 15 s on 4 vCPUs (AMD EPYC).", "r²SCAN single point (40 atoms, 120 k-points): 17 s on 16 vCPUs (AMD EPYC).", "r²SCAN single point with band energies, 2 runs (40 atoms, 24 k-points): 11 s (bands at 15 k-points) and 15 s (bands at 49 k-points) on 16 vCPUs (AMD EPYC).", "r²SCAN+SOC single point with band energies, 3 runs (40 atoms, 24 k-points): from 27 s (bands at 6 k-points) to 1.7 min (bands at 80 k-points) on 16 vCPUs (AMD EPYC), summing to 2.9 min.", "Gaussian-process model of a hybrid's correction to the bands, 3 runs: 1 to 2 s each on 4 vCPUs (Intel Xeon), summing to 4 s.", "HSE06+SOC single point with band energies, 2 runs (40 atoms, 10 k-points, light settings): 3.4 min (bands at 12 k-points) and 5.2 min (bands at 18 k-points) on 16 vCPUs (AMD EPYC).", "r²SCAN+SOC single point with band energies, 2 runs (40 atoms, 24 k-points): 3.7 min (bands at 75 k-points) and 5.2 min (bands at 76 k-points) on 16 vCPUs (Intel Xeon).", "BoltzTraP2, band interpolation and Boltzmann transport, 3 runs (40 atoms, 12 bands): from 20 s to 23 s (both of those: 217 irreducible k-points) on 4 vCPUs (AMD EPYC), summing to 65 s.", "BoltzTraP2, band interpolation and search for valleys (40 atoms, 12 bands, 72 irreducible k-points): 5 s on 4 vCPUs (AMD EPYC).", "Together these used 5.7 vCPU-hours."]}}